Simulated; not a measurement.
{"formula": "Y4AuAl12", "space_group": "Im-3m", "property": "surface energy and work function", "of": {"face": "(1 1 0)", "terminations": ["half a plane of Al, with 2 Al at 0.31 Å and Y2Al2 at 1.53 Å beneath it as cut", "half a plane of Al, with Y2AuAl2 at 1.53 Å beneath it as cut"]}, "method": {"name": "r²SCAN on a slab", "program": "dft", "known_error": "In our r²SCAN tests, work functions were 0.2 eV too low on average and up to 0.7 (37 faces of 16 crystals), and five elements' mean surface energies within 21% of measurement; compounds' are untested."}, "notes": ["The surface stress is rough: in our test on one face of a metal, it went from 0.8 to 1.9 N/m with the mesh and the thickness.", "The cut leaves half of one plane on each side, and a face that ends in a whole plane can have very different values.", "The cut breaks 22.6 Y–Al (3.06 to 3.09 Å), 13.2 Al–Al (2.77 to 3.06 Å) and 3.8 Au–Al (2.61 Å) bonds per nm², for the two new faces together.", "The slab's two sides differ, so its energy and stress are their means, and any pair of numbers is in the order of the terminations.", "The slab is bare and stoichiometric. A learned potential (PET-OMat) chose its cut and starting positions, from which r²SCAN relaxed it, with its middle held. A reconstruction may have been missed, and no other thickness was tried.", "The values leave out spin–orbit coupling."], "structure": {"cell": {"a": 8.661}, "sites": [["Y", "8c", 0.25, 0.25, 0.25], ["Au", "2a", 0, 0, 0], ["Al", "12d", 0.25, 0, 0.5], ["Al", "12e", 0.301, 0, 0]], "relaxed_in": "r²SCAN", "starting_structure": "a calculated one from the Alexandria database", "slab": {"atoms": 68, "thickness_A": 12.2, "surface_cell": {"a": 7.5, "b": 14.36, "gamma": 100.0}}}, "values": {"mean_surface_energy_J_per_m2": 1.3, "work_function_eV": [4.11, 4.02], "mean_tensile_surface_stress_averaged_over_directions_N_per_m": 1.1, "outer_atoms_move_out_from_slab_middle_A": [{"Al": -0.05}, {"Al": -0.23}]}, "ground_state": {"method": "r²SCAN", "program": "dft", "energy_above_hull_meV_per_atom": 19, "magnetic_order": "none"}, "notes_on_the_results": {"notes": ["Another cut of this face gives 1.29 J/m², as the mean of its two sides."]}, "run_times": {"this_property": ["The learned potential PET-OMat, first guess at the structure, which DFT may not use (17 atoms): 9 s on 4 vCPUs (AMD EPYC).", "The learned potential PET-OMat, screening and relaxations of candidate slabs, 3 runs (at most 112 atoms): from 82 s (1 face) to 2.0 min (8 faces) on 16 vCPUs, summing to 4.8 min.", "r²SCAN relaxation in a fixed cell, 5 runs (cell with vacuum): from 43 s (51 atoms, 25 k-points, 6 steps) to 6.3 min (102 atoms, 15 k-points, 7 steps) on 16 vCPUs (Intel Xeon), summing to 11 min.", "r²SCAN single point, 10 runs: from 32 s (34 atoms, 352 k-points) to 4.3 min (102 atoms, 28 k-points, cell with vacuum) on 16 vCPUs, summing to 15 min.", "Together these used 8.3 vCPU-hours.", "These runs were for 5 cuts of its faces together."]}}